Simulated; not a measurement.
{"property": "adsorption energy", "adsorbate": "ZrCl4", "adsorbate_name": "zirconium tetrachloride", "adsorbate_formula": "Cl4Zr", "surface": "bare α-Al₂O₃(0001)", "series": ["Adsorption of compounds of Zr on bare α-Al₂O₃(0001), changing the ligands", "Adsorption of the compounds MCl4 on bare α-Al₂O₃(0001), changing the central atom M", "Adsorption of ZrCl4 on bare oxides, changing the oxide", "Adsorption of ZrCl4 on bare Al₂O₃, changing its form and face", "Adsorption of ZrCl4 on α-Al₂O₃(0001), changing how the surface is ended"], "definition": "The energy of the slab with one adsorbate, less those of the relaxed clean slab and the free adsorbate, so that a negative one means binding. It has no zero-point, thermal or spin–orbit term.", "method": "Plane-wave PAW DFT, with a dipole correction and Gaussian smearing of 0.01 eV, extrapolated to none. r²SCAN+rVV10 relaxed the slabs at a cutoff of 570 eV with the Γ point. rev-vdW-DF2, RPBE-D3, HSE06-D3 and ωB97M-V are self-consistent single points on those structures, at 510 eV (570 for ωB97M-V). D3 is the dftd3 library's, with zero damping for RPBE and Becke–Johnson damping for HSE06. The free adsorbate is in a box, at Γ. The DFT code's cutoffs are the middle of a smooth edge, and its single points have its search for lower electronic states. The slab's runs have no spin, and that with the adsorbate was tested for a magnetic state.", "slab": "The slab was cut from the bulk crystal, with 4 Al–O₃–Al layers, of which the lowest is held. Its back is bare and relaxed. Its cell has 56 Al and 84 O, and one adsorbate on one side, which is 0.73 per nm².", "search": "The learned potential PET-MAD with D3 and another learned potential proposed poses from 208 starts and 48 further moves. DFT took a few steps in 4 trials, and went on to relax 2. The search was for the whole molecule, and didn't look for its reactions, whose products may lie much lower. Starts were put in contact, so a barrier may lie between the gas and a structure here.", "known_errors": "Against 25 measured energies of small molecules on bare MgO, TiO₂ and ZnO, r²SCAN+rVV10 passed our check. It missed them by 0.12 eV on average (20% of their mean), always binding too strongly, and changes between like cases by 0.08 eV (23%). The other methods' errors in the energies were 9% in rev-vdW-DF2, 17% in RPBE-D3, 24% in HSE06-D3 and 19% in ωB97M-V. None of those adsorbates had Cl or Zr, so this case counts as unchecked. In 76 adsorptions of molecules on silicon and, less often, its oxide and nitride, mostly weak ones, the mean differences from our values corrected to CCSD(T) were 8% (0.05 eV) for r²SCAN+rVV10, 10% for rev-vdW-DF2, 12% for ωB97M-V, 15% for RPBE-D3 and 17% for HSE06-D3. In 70 random cases, two searches that were at least as thorough as this one differed by over 0.05 eV in five (by up to 1.2 eV, or about 50%), and in a sixth only one of them found a minimum with the molecule whole. So a lower structure is missed in a few per cent or more. In 25 cases, 1.3 to 2 times the area moved the energy by 0.02 eV on average (1%), and 0.19 at most. In 27 cases on nine crystalline faces, a slab half as thick again moved it by 0.01 eV on average (1%) and 0.08 at most, but on rutile TiO₂(110) the thickness moved it by up to 0.3 eV (12%).", "adsorption_energy_eV": {"r²SCAN+rVV10": -4.38, "rev-vdW-DF2": -3.99, "RPBE-D3": -3.77, "HSE06-D3": -4.66, "ωB97M-V": -4.51}, "agreement": "The 5 functionals agree on the sign. They span 0.89 eV, or 20% of r²SCAN+rVV10's value.", "log10_of_the_desorption_rate_per_s": {"about": "Only an estimate, which takes the binding energy for the barrier. Its prefactor of 1e16 per second is assumed, and could be off by two or three powers of ten. Each 0.1 eV of error in the energy is about another, and r²SCAN+rVV10 mostly binds too strongly, so the true rate is probably higher, and may lie outside the range. A reaction may come first.", "150 °C": {"r²SCAN+rVV10": -36, "range_over_the_functionals": [-40, -29]}, "300 °C": {"r²SCAN+rVV10": -23, "range_over_the_functionals": [-25, -17]}}, "in_r²SCAN+rVV10": {"geometry": {"about": "A bond here is a distance within 0.4 Å of the sum of two covalent radii, or 0.3 Å with H.", "binding": "Its Zr is bonded to 3 O of the surface; 3 of its Cl are each bonded to 1 Al of the surface.", "bonds_to_the_surface": {"adsorbate Zr (which had bonds to 4 Cl) to surface O (which had bonds to 3 Al)": {"ang": [2.08, 2.14, 2.31], "bond_index_ICOBI": [0.6, 0.53, 0.34]}, "adsorbate Cl (which had bonds to 1 Zr) to surface Al (which had bonds to 3 O)": {"ang": [2.25, 2.27, 2.29], "bond_index_ICOBI": [0.6, 0.59, 0.56]}}, "height_of_its_lowest_Zr_over_the_outermost_Al_and_O_ang": 1.6, "its_most_changed_bonds_free_and_adsorbed_ang": {"Zr–Cl": [[2.324, 2.633], [2.323, 2.618], [2.323, 2.585], [2.323, 2.423]]}, "largest_move_in_the_slab_but_for_H_ang": {"Al": 0.43}, "shortest_distance_to_its_periodic_images_ang": 7.98}, "parts_of_the_energy_eV": {"straining_the_slab": 2.77, "straining_the_adsorbate": 3.94, "joining_the_two_in_those_shapes": -11.09}, "rVV10's_term_within_the_whole_eV": -0.61, "bader_charges_e": {"net_on_the_adsorbate's_atoms": -0.36, "at_its_closest_bonds_before_and_after": {"adsorbate Zr (which had bonds to 4 Cl)": [2.35, 2.52], "surface O (which had bonds to 3 Al)": [-1.71, -1.59], "adsorbate Cl (which had bonds to 1 Zr)": [-0.59, -0.75], "surface Al (which had bonds to 3 O)": [2.55, 2.56]}}, "dipole_of_the_free_adsorbate_debye": 0.01, "shift_of_the_vacuum_level_on_adsorption_eV": 0.5, "vibrations": {"about": "Harmonic and unscaled. The slab is fixed but for atoms bonded to the adsorbate (unless 6.5 or more times as heavy as their partner), so some modes are partly the slab's. The zero-point change is with all of it fixed. The adsorbed list has only modes with over 12% of their kinetic energy on the adsorbate, so it may lack the Zr–O and Al–Cl stretching against the surface, in which mostly the slab's lighter atom moves. Modes against the surface are rough, and those under 100 cm⁻¹ aren't listed.", "free_per_cm": [425, 423, 422, 373, 105, 104, 104], "adsorbed_per_cm": [376, 352, 348, 323, 252, 237, 212, 210, 198, 192, 190, 171, 144, 129], "change_of_zero_point_energy_on_adsorption_eV": 0.05}, "structure": {"about": "In Å, from the slab's nearest atom, with z along the outward normal.", "cell_ang": [[12.576, 0.0, 0.0], [-6.288, 10.891, 0.0], [0.0, 0.0, 28.0]], "adsorbate": ["Zr 0.45 -1.27 1.59", "Cl 1.03 0.75 2.78", "Cl -0.25 -3.54 2.61", "Cl -1.84 -0.36 2.47", "Cl 2.88 -1.73 2.51"], "nearest_atoms_of_the_slab": ["O 0.00 0.00 0.00", "O 1.68 -1.91 -0.04", "Al 3.17 -0.97 0.41", "Al -1.64 0.63 0.44", "Al -0.58 -4.10 0.41", "O -0.78 -2.37 -0.02", "O -2.76 -0.44 -0.25", "Al 0.30 -1.49 -1.45", "O 0.96 -4.61 -0.13", "O 4.64 -1.56 -0.14", "O 2.73 0.61 -0.10", "O 0.82 2.62 -0.08", "O 3.61 -3.94 -0.09", "O -1.85 -5.12 -0.08", "Al 1.22 1.10 -0.95", "O -1.77 2.24 -0.08", "Al 2.10 -3.54 -0.98", "Al -2.37 -1.99 -0.99"]}}, "orbital_levels_from_the_vacuum_eV": {"about": "A thin slab's edges differ from a thick crystal's, and may be those of either face. An empty level within 1.2 eV of the vacuum is left out.", "r²SCAN+rVV10": {"clean_slab_over_the_whole_zone": {"highest_filled": -6.63, "lowest_empty": -1.29}, "free_adsorbate": {"highest_filled": -8.67, "lowest_empty": -3.37}, "with_the_adsorbate_on_the_mesh": {"highest_filled": -7.01, "lowest_empty": -3.71, "shares_of_those_on_the_adsorbate": [0.27, 0.85]}}, "HSE06": {"clean_slab_over_the_whole_zone": {"highest_filled": -7.37}, "free_adsorbate": {"highest_filled": -9.3, "lowest_empty": -3.11}, "with_the_adsorbate_on_the_mesh": {"highest_filled": -7.72, "lowest_empty": -3.34, "shares_of_those_on_the_adsorbate": [0.59, 0.84]}}}, "runs_below": "They are those on the slab with its adsorbate, and any that ran out of memory. The references' had like inputs, and are left out with their warnings. The first steps were stopped after six on purpose, which the DFT code can call a failure.", "run_times": ["relaxations with a learned potential, and not DFT (145 atoms): 25 s on one shared H100.", "search for poses with the learned potential PET-MAD-S 1.6.0 and D3 (145 atoms): 1,340 s on 16 vCPUs (AMD EPYC).", "r²SCAN+rVV10 first steps from several poses in the DFT code (145 atoms): 375 s on 8 vCPUs (AMD EPYC).", "r²SCAN+rVV10 forces at displaced structures, for vibrations, in the DFT code (145 atoms): 2,216 s on 8 vCPUs (AMD EPYC).", "r²SCAN+rVV10 single point, 2 runs (145 atoms): 135 to 268 s each on 8 vCPUs (AMD EPYC).", "rev-vdW-DF2 and RPBE single points (145 atoms): 50 s on 8 vCPUs (AMD EPYC).", "HSE06 single point (145 atoms): 19 s on one H200.", "ωB97M-V single point (145 atoms): 20 s on one H200."]}